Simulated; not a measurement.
{"formula": "CaO", "space_group": "Pm-3m", "property": "point defect", "of": {"defect": "O vacancy"}, "method": {"name": "r²SCAN supercell at one k-point, searched from several starting structures in PBEsol, corrected for its size, and set against HSE06's band edges", "program": "VASP 6.6.1, with our DFT code for the band edges and the permittivity, and pydefect 0.10.1 for the correction", "known_error": "Seven anion vacancies' levels were 0.6 eV from measured ones on average; formation energies were 0.5 eV off for Schottky and Frenkel pairs, nearly all in halides, and a like calculation of neutral oxygen vacancies was 0.8 eV off."}, "notes": ["Charges from +2 to 0 were calculated, in a supercell of 64 atoms whose images lie 10.1 Å apart. There, at one mean-value k-point, away from Γ, VASP relaxed three defect structures with PBEsol, and then, with r²SCAN, the best at each charge that the defect held. A relaxation stops, often at its first step in the second functional, once it is predicted to gain under 4 meV more in the first or 8 meV in the second, and that gain is counted. One that runs out of steps may have up to 50 meV left. The size correction (after Kumagai and Oba) uses a static permittivity of 52.", "The remaining notes are on the crystal's structure and ground state.", "The gap in r²SCAN is typically 20 to 30% too narrow, by our tests."], "caution": "Some of these results are doubtful; see the notes after them.", "structure": {"cell": {"a": 2.903}, "sites": [["Ca", "1a", 0, 0, 0], ["O", "1b", 0.5, 0.5, 0.5]], "relaxed_in": "r²SCAN", "starting_structure": "a calculated one from the Materials Cloud three-dimensional crystals database, as copied in the data set Massive Atomic Diversity"}, "values": {"stable_charges": null, "transition_levels": null, "formation_energy_with_fermi_level_at_valence_band_top_eV": null, "formation_energy_with_fermi_level_in_mid_gap_eV": null}, "ground_state": {"method": "r²SCAN", "program": "our DFT code", "energy_above_hull_meV_per_atom": 477, "magnetic_order": "none"}, "notes_on_the_results": {"notes": ["The band edges are HSE06's, by our DFT code, 4.5 eV apart. Aligned by the mean electrostatic potential, HSE06's valence-band top lies 0.70 eV below r²SCAN's, and its conduction-band bottom 0.50 eV above r²SCAN's, whose gap is 3.28 eV with the supercell's settings. Unless it is said below, a deep level stays put while those edges move, so its depth changes by that edge's shift.", "The defect's levels aren't settled, since at a charge of +2 and 0 the whole cell rearranged. Started from the same rearrangement, the perfect supercell falls by 13.05 eV in PBEsol, so at the search's rough settings the crystal itself isn't stable.", "These further numbers aren't settled. States at a charge of +2 and 0 aren't counted, since the whole cell rearranged. If they are counted, then by r²SCAN's own states, at +2 and 0, (+2/0) lies 2.17 eV below the conduction-band bottom. A rearranged cell's energy may include the 13.05 eV that the perfect supercell gains too. The formation energy in mid-gap is then −9.31 eV, under the conditions of growth that favour the defect most.", "The remaining notes are on the crystal's structure and ground state.", "The crystal lies 477 meV per atom above another structure of this formula, a measured one (COD 9006712) in space group Fm-3m."]}, "run_times": {"this_property": ["Our DFT code, r²SCAN single point (2 atoms, 500 k-points): 4 s on 4 vCPUs (AMD EPYC).", "Our DFT code, HSE06 single point with band energies (2 atoms, 7×7×7 k-mesh, bands at 1 k-point): 6 s on 16 vCPUs (AMD EPYC).", "Our DFT code, r²SCAN single point with band energies (2 atoms, 686 k-points, bands at 4 k-points): 3 s on 4 vCPUs (AMD EPYC).", "Our DFT code, r²SCAN DFPT Γ-point phonons, permittivity and Born charges with their ground state (2 atoms, 500 k-points, further k-points of its own for the field's response): 9 s on 4 vCPUs (AMD EPYC).", "pydefect, finite-size charge corrections, 2 runs: 2 to 3 s each on 4 vCPUs.", "Its runs, timed or not, include those on the perfect crystal, and any on an element, but not those behind its hull of competing phases."]}}